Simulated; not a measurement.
{"formula": "TiSi2O6", "space_group": "C2/c", "property": "point defect", "of": {"defect": "Si on Ti's site"}, "method": {"name": "r²SCAN supercell at one k-point, searched from several starting structures in PBEsol, corrected for its size, and set against HSE06's band edges", "program": "VASP 6.6.1, with our DFT code for the band edges and the permittivity, and pydefect 0.10.1 for the correction", "known_error": "This sort of defect wasn't checked systematically, but donors' levels deeper than 0.1 eV were 0.4 eV from measured ones on average, and anion vacancies' 0.6 eV, and localised holes were up to 0.8 eV too deep; formation energies were 0.5 eV off for Schottky and Frenkel pairs, nearly all in halides, and a like calculation of neutral oxygen vacancies was 0.8 eV off."}, "notes": ["Charges from +2 to −2 were calculated, in a supercell of 72 atoms whose images lie 9.6 Å apart. There, at one mean-value k-point, away from Γ, VASP relaxed 16 defect structures with PBEsol, and then, with r²SCAN, the best at each charge that the defect held. A relaxation stops, often at its first step in the second functional, once it is predicted to gain under 4 meV more in the first or 8 meV in the second, and that gain is counted. One that runs out of steps may have up to 50 meV left. The size correction (after Kumagai and Oba) uses a static permittivity of 7.9 to 10.0 by axis.", "O₂ is taken as no richer than at 1000 K and 1 bar, and all else is at 0 K.", "An electron that might trap itself beside it wasn't sought. Only the nearest neighbours are listed, so longer bonds may be left out. In such a compound of Ti, HSE06's gap may be too wide as well as too narrow, and the levels' depths err with it. The edges' error also passes into the formation energies of charged states, and of those with a shallow or localised carrier.", "The remaining notes are on the crystal's structure and ground state.", "In a wide-gap oxide of Ti, V, Nb, Ta, Mo or W, the gap in r²SCAN is typically 0 to 15% below the measured edge of absorption, by our tests."], "caution": "Some of these results are doubtful; see the notes after them.", "values": {"host_band_gap_eV": 5.21, "stable_charges": [1, 0], "transition_levels": [{"charges": "+1/0", "above_valence_band_eV": 1.17, "below_conduction_band_eV": 4.04, "kind": "hole localised at the defect"}], "formation_energy_with_fermi_level_at_valence_band_top_eV": {"+2": 0.99, "+1": 0.2, "0": 1.37}, "formation_energy_with_fermi_level_in_mid_gap_eV": 1.37, "growth_for_these_energies": {"favours_the_defect": "most", "chemical_potentials_from_elements_at_0_K_eV": {"Si": -6.86, "Ti": -7.78}, "in_equilibrium_with": ["the phases into which the crystal would decompose, in its place", "solid SiO₂ from the Materials Project", "solid TiO₂ from the Materials Project"]}, "unpaired_electrons": {"+1": 1, "0": 0}, "capture_of_a_carrier": {"charge_before": 1, "captures": "electron", "zero_phonon_line_eV": 4.04, "relaxation_energy_eV": 1.49, "mean_phonon_energy_meV": 83, "huang_rhys_factor": 17.9, "classical_barrier_to_nonradiative_capture_eV": 1.1, "emission_peak_if_radiative_eV": 2.55, "emission_width_at_300_K_eV": 0.86}}, "structure": {"cell": {"a": 9.615, "b": 8.729, "c": 5.312, "beta": 109.93}, "sites": [["Ti", "4e", 0, 0.1083, 0.25], ["Si", "8f", 0.2017, 0.4164, 0.2499], ["O", "8f", 0.1166, 0.0697, 0.6332], ["O", "8f", 0.1397, 0.2422, 0.2226], ["O", "8f", 0.1419, 0.4931, 0.9574]], "relaxed_in": "r²SCAN", "starting_structure": "a calculated one from the Materials Project"}, "ground_state": {"method": "r²SCAN", "program": "our DFT code", "energy_above_hull_meV_per_atom": 24, "magnetic_order": "none"}, "notes_on_the_results": {"notes": ["Aligned by the mean electrostatic potential, HSE06's valence-band top lies 0.80 eV below r²SCAN's, and its conduction-band bottom 0.57 eV above r²SCAN's, whose gap is 3.85 eV with the supercell's settings. Unless it is said below, a deep level stays put while those edges move, so its depth changes by that edge's shift.", "At the level (+1/0) the hole is localised on a pair of O that were 2.62 Å apart. Its energy is taken from the orbital that it empties, in the distorted cell with that orbital filled, since r²SCAN would spread it out, and moves with the valence-band top from r²SCAN to HSE06.", "At a charge of 0, it has 6 O at 1.73 to 1.97 Å, where Ti had 6 O at 1.82 to 2.13 Å. At a charge of +1 the defect has the localised hole. It is shared by two O, which close from 2.62 to 2.27 Å and hold 53% and 37% of its orbital.", "At a charge of +2 it or the atoms near it can rearrange, but the best such structure that was found misses being stable by 0.79 eV where it comes nearest: it has 6 O at 1.72 to 1.93 Å, where Ti had 6 O at 1.82 to 2.13 Å, and lies 0.4 Å off the site, and two O have formed a bond of 1.56 Å.", "These energies put the crystal 24 meV per atom above its competing phases of other formulas, which is within the functional's error, so it is taken as level with them, which narrows the chemical potentials' range or fixes them.", "At a charge of +1 the defect can capture an electron from the conduction-band bottom, which frees 4.04 eV. The atoms then move, by 2.0 amu^½ Å in mass-weighted distance, and give 1.49 eV to phonons, so the emission peaks at 2.55 eV. Of that relaxation, 0.36 eV is the correction for the cell's size, mostly for the ions' polarisation beyond it. The motion and its forces are only those within the cell. By the forces that set off that motion, the phonons' mean energy is 83 meV, and so the Huang–Rhys factor is 18. That makes the band 0.83 eV wide at half its height in the cold, and 0.86 eV at 300 K. The two states' parabolas cross 1.1 eV up, which is the classical barrier to capture without light. Any error in HSE06's gap passes into these energies. Stiff modes rule the phonons' mean energy, so the Huang–Rhys factor is a lower bound. The electron is taken from its band's edge, though by this method it first traps itself in this crystal, by 0.75 eV, which would lower the zero-phonon line by as much. In our tests in GaN, this method's emission peaks were 0.15 to 0.9 eV too low.", "By this method a hole also traps itself in the perfect crystal, by 0.72 eV, so no more than the rest of its depth binds it to the defect."]}, "run_times": {"this_property": ["Our DFT code, r²SCAN single point (18 atoms, 48 k-points): 3 s on 16 vCPUs (AMD EPYC).", "Our DFT code, HSE06 single point with band energies (18 atoms, 30 k-points, bands at 3 k-points): 72 s on 16 vCPUs (Intel Xeon).", "Our DFT code, r²SCAN single point with band energies (18 atoms, 96 k-points, bands at 4 k-points): 2 s on one H100 GPU.", "Our DFT code, r²SCAN DFPT Γ-point phonons, permittivity and Born charges with their ground state (18 atoms, 48 k-points, further k-points of its own for the field's response): 4 s on one H100 GPU.", "pydefect, finite-size charge corrections, 21 runs: 2 to 5 s each on 4 vCPUs (AMD EPYC), summing to 63 s.", "Its runs, timed or not, include those on the perfect crystal, and any on an element, but not those behind its hull of competing phases."]}}